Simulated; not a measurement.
{"formula": "Eu3Gd(PO4)4", "space_group": "Cm", "property": "effective masses", "method": {"name": "r²SCAN without spin–orbit coupling or phonons, as the bare bands' conductivity masses, averaged over each edge's carriers at 300 K", "program": "The DFT code and BoltzTraP2 26.3.1"}, "notes": ["A carrier's mass is the harmonic mean over directions.", "The distance to the next band is the least at one k-point, among the states within 0.1 eV of the edge.", "A density-of-states mass is that of one band with both spins which would hold as many carriers.", "Spin–orbit coupling on its heavy atoms can change the masses markedly.", "The moments are held in their order, which a real crystal may have lost at 300 K. Another order, even of nearly the same energy, can halve or double a heavy mass.", "Values are capped at 50 mₑ. A heavier mass is only rough, and the interpolation's noise can make it far too light.", "The calculated cell is nearly 2 copies of a smaller one. That folds the bands, so the next band can be the same one, brought from another wavevector.", "The remaining notes are on the crystal's structure and ground state.", "r²SCAN puts Eu's filled 4f levels too high, which narrows the gap of a compound of divalent Eu or closes it, and its volume can be 5% too small. It also binds trivalent Eu too weakly, by about 0.6 eV for each Eu atom beyond its usual error, in our test against measurement.", "Beside the open 4f shell of trivalent Ce, Eu or Yb, the gap in r²SCAN usually opens at the 4f levels, and was 4 to 8 times too narrow in our tests on five oxides.", "r²SCAN can choose the wrong magnetic order, or give one to a crystal that really has none."], "caution": "Some of these results are doubtful; see the notes after them.", "values": {"electron_mass_mₑ": "over 50", "electron_masses_by_direction_mₑ": {"at 11° from c": "over 50", "along b": "over 50", "at 11° from the normal to the bc plane": "over 50"}, "electron_density_of_states_mass_mₑ": 18, "effective_density_of_conduction_states_at_300_K_per_cm3": 2e+21, "distance_to_the_next_conduction_band_of_its_spin_eV": 0.0, "distance_to_the_conduction_bottom_of_the_other_spin_eV": 3.84, "hole_mass_mₑ": 31, "hole_masses_by_direction_mₑ": {"along b": 26, "at 3° from [101]": 26, "at 3° from [10−1]": "over 50"}, "hole_density_of_states_mass_mₑ": 9.7, "effective_density_of_valence_states_at_300_K_per_cm3": 7.6e+20, "distance_to_the_next_valence_band_of_its_spin_eV": 0.01, "distance_to_the_valence_top_of_the_other_spin_eV": 0.21}, "structure": {"cell": {"a": 9.32, "b": 7.027, "c": 9.319, "beta": 97.85}, "sites": [["Eu", "2a", 0, 0, 0], ["Eu", "2a", 0.1244, 0, 0.6264], ["Eu", "2a", 0.4985, 0, 0.5019], ["Gd", "2a", 0.6262, 0, 0.1275], ["P", "2a", 0.2513, 0, 0.2512], ["P", "2a", 0.3765, 0, 0.8781], ["P", "2a", 0.7497, 0, 0.7531], ["P", "2a", 0.8749, 0, 0.3767], ["O", "2a", 0.2128, 0, 0.8871], ["O", "2a", 0.2437, 0, 0.416], ["O", "2a", 0.3854, 0, 0.7143], ["O", "2a", 0.4162, 0, 0.2444], ["O", "2a", 0.7112, 0, 0.3854], ["O", "2a", 0.7427, 0, 0.9179], ["O", "2a", 0.8838, 0, 0.2131], ["O", "2a", 0.9143, 0, 0.7453], ["O", "4b", 0.1742, 0.1734, 0.1748], ["O", "4b", 0.173, 0.3271, 0.6758], ["O", "4b", 0.4537, 0.3283, 0.4555], ["O", "4b", 0.4551, 0.172, 0.9565]], "relaxed_in": "r²SCAN", "starting_structure": "a guess, made by putting other elements into another crystal's structure, and relaxing or resizing it with learned potentials"}, "ground_state": {"method": "r²SCAN", "program": "dft", "energy_above_hull_meV_per_atom": 3, "magnetic_order": "ferromagnetic", "kind_of_order_is_decided_in_this_method": false}, "notes_on_the_results": {"notes": ["Electrons: 79 mₑ at 11° from c, 97 along b and 120 at 11° from the normal to the bc plane, with a harmonic mean of 95. Their density-of-states mass, that of one band with both spins which would hold as many carriers as all their valleys do, is 18.3 mₑ. At the edge's own wavevector, the next band of its spin lies 0.05 eV higher. Among the states within 0.1 eV of the edge, that vertical distance falls to zero. The other spin's edge lies about 3.84 eV higher.", "Holes: 25.5 mₑ along b, 25.9 at 3° from [101] and 54 at 3° from [10−1], with a harmonic mean of 31.2. Their density-of-states mass, that of one band with both spins which would hold as many carriers as all their valleys do, is 9.74 mₑ. At the edge's own wavevector, the next band of its spin lies 0.12 eV lower. Among the states within 0.1 eV of the edge, that vertical distance falls to about 0.01 eV. The other spin's edge lies about 0.21 eV lower.", "The gap of these bands, 0.58 eV, is well under HSE06's, 3.27, so their edges may be other states than the real ones, or have other shapes.", "The remaining notes are on the crystal's structure and ground state.", "Its Eu has a moment of about 6 μB, which marks it as trivalent, or nearly so. The real trivalent ion has no moment in its ground state, since its orbital moment, which is left out here, cancels its spin. r²SCAN also puts its one empty majority-spin 4f level at or just above the Fermi level, which closes any real gap or makes it far too narrow.", "The magnetic order is undecided, since the lowest states are too close to rank with confidence."], "on_the_method": {"known_error": "We have no test on magnets or on bands as narrow as its electrons' and holes', whose masses depend strongly on the functional, and whose real carriers often hop as small polarons."}}, "run_times": {"this_property": ["r²SCAN single point with band energies, 6 runs (24 atoms, 128 k-points, spin-polarised): from 67 s (bands at 55 k-points) to 2.9 min (bands at 160 k-points) on 16 vCPUs (Intel Xeon), summing to 12 min.", "BoltzTraP2, band interpolation and Boltzmann transport (24 atoms, 20 bands, 214 irreducible k-points): 9 s on 4 vCPUs (AMD EPYC).", "Together these used 3.2 vCPU-hours."]}}